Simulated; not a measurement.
{"formula": "Tl5YF8", "space_group": "I-4", "property": "spin–orbit splittings at the band edges", "method": {"name": "r²SCAN with spin–orbit coupling", "program": "dft", "known_error": "In our tests on 11 semiconductors with no atom heavier than tellurium, r²SCAN's split-off energies were typically 5% under the measured ones (in Carrier and Wei, arXiv:cond-mat/0403409), while its gaps are usually too narrow, and its spin splittings have had only one test against measurement (Sakano et al., arXiv:1205.3005)."}, "notes": ["The bands, and so the gap, were made self-consistent with spin–orbit coupling, with no atom moved.", "Coordinates of k are in the reciprocal axes of the conventional cell.", "The remaining notes are on the crystal's structure and ground state.", "The gap of a halide in r²SCAN is typically 25 to 35% too narrow, by our tests.", "With spin–orbit coupling a gap in r²SCAN is usually too narrow, so it needn't be nearer the real one than the gap without."], "structure": {"cell": {"a": 7.783, "c": 8.491}, "sites": [["Tl", "2a", 0, 0, 0], ["Tl", "8g", 0.1084, 0.2622, 0.6255], ["Y", "2c", 0, 0.5, 0.25], ["F", "8g", 0.0607, 0.3375, 0.0289], ["F", "8g", 0.0783, 0.232, 0.3299]], "relaxed_in": "r²SCAN", "starting_structure": "a calculated one from the Alexandria database"}, "values": {"r²SCAN_gap_without_the_coupling_eV": 3.49, "r²SCAN_gap_with_the_coupling_eV": 3.29, "valence_top_at": "Γ", "conduction_bottom_at": "near k = (0.08, 0.04, 0.17)", "valence_spin_splitting_meV": 0, "valence_spin_splitting_coefficient_α_eV_Å": "under 0.05", "conduction_spin_splitting_meV": 27}, "ground_state": {"method": "r²SCAN", "program": "dft", "energy_above_hull_meV_per_atom": 24, "magnetic_order": "none"}, "notes_on_the_results": {"notes": ["Without the coupling, neither edge is a threefold level that lies clear of the other bands, so no split-off energy is given.", "Spins at the valence edge: the band's two branches lie within 1 meV of each other. Near Γ they have no splitting that is linear in k, or one with a coefficient under 0.05 eV Å. The fit gives about 0.029, which is too small to be resolved here.", "Spins at the conduction edge: the band's two branches lie 27 meV apart. The edge lies 0.144 Å⁻¹ from Γ, where time reversal makes them meet, and 15 meV lower than the band there. The mean of the two branches is lower at the edge too, and without the coupling the edge already lies 0.16 Å⁻¹ from Γ. So it has been moved by something besides the splitting, and no linear coefficient describes it. Close to Γ the band's branches part by 2αk, with α of 0.26 eV Å across [0 0 1] and next to nothing along it, which doesn't count as the edge's."]}, "run_times": {"this_property": ["r²SCAN+SOC single point with band energies (14 atoms, 32 k-points, with a search for the band edges over many further k-points): 41 s on 16 vCPUs (Intel Xeon)."]}}